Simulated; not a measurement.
{"formula": "URh6In", "space_group": "P4/mmm", "property": "optical response and colour of a metal", "method": {"name": "r²SCAN", "program": "dft", "known_error": "In our tests on 21 metals, its reflectance near 633 nm missed the measured one by 4 percentage points in the median, but by 19 to 28 in copper, TiN and AuAl₂, and in an earlier test by 38 in VN."}, "notes": ["The spectrum is that of independent particles, without local fields or spin–orbit coupling. The free electrons' damping isn't calculated, but taken as 0.1 eV. The transitions between bands are smeared by 0.1 eV, and their lifetimes, which would smooth peaks and dips, are left out.", "A reflectance is a flat surface's at normal incidence, and the colour is that of its mirror reflection in daylight. They and ε are means over polarisations. The film is free-standing and has that mean ε, and the sunlight is AM1.5G. The sphere is far smaller than the wavelength, and a value for a range is a mean over photon energy.", "The lowest plasmon is taken as the first energy at which ε₁ rises through zero with an ε₂ under 2, or under 5 if that zero is sharp. The strongest peak of energy loss can lie far higher. Over 8 eV ε₁ often grazes zero, so the plasmon can be many eV wide, and another zero could have counted. Its energy hasn't been tested against measurement.", "The remaining notes are on the crystal's structure and ground state.", "DFT can miss strong correlation in the 5f bands of uranium, so the real states at the Fermi level may be quite different."], "values": {"unscreened_plasma_energy_of_free_electrons_eV": 4.36, "least_unscreened_plasma_energy_over_polarisations_eV": 4.24, "polarisation_of_plasmon_and_onset": "none, as they are those of the mean ε", "lowest_plasmon_eV": 11.25, "interband_onset_eV": null, "reflectance_percent": {"450 nm": 63, "550 nm": 63, "633 nm": 62, "650 nm": 62}, "permittivity_at_633_nm": {"ε1": -1.7, "ε2": 32}, "interband_ε2": {"0.5 eV": 67, "0.75 eV": 67, "1 eV": 60, "1.25 eV": 53, "1.5 eV": 44, "2 eV": 31, "3 eV": 22, "5 eV": 8.9}, "plasmonic_quality_−ε1/ε2_at_633_nm": 0.05, "colour_CIELAB": {"L*": 83, "a*": 1, "b*": -1, "C*": 1}, "sunlight_absorbed_by_an_opaque_piece_percent": 34, "daylight_through_a_10_nm_film_percent": 13, "width_of_hyperbolic_range_eV": 0.0, "absorption_of_a_small_sphere_in_water_um2_per_um3": {"400 to 700 nm": 9.6, "700 to 1350 nm": 3.2}, "mean_interband_ε2_from_800_to_2500_nm": 59}, "structure": {"cell": {"a": 5.586, "c": 3.965}, "sites": [["U", "1a", 0, 0, 0], ["Rh", "2f", 0, 0.5, 0], ["Rh", "4k", 0.245, 0.245, 0.5], ["In", "1c", 0.5, 0.5, 0]], "relaxed_in": "r²SCAN", "starting_structure": "a calculated one from the Alexandria database"}, "ground_state": {"method": "r²SCAN", "program": "dft", "energy_above_hull_meV_per_atom": 0, "magnetic_order": "none"}, "notes_on_the_results": {"notes": ["The free electrons' plasma energy is 4.36 eV (4.4 across c and 4.2 along c). The mean ε₁ first rises through zero at 0.73 eV, but with an ε₂ of 73 that is too damped to count as a plasmon. The lowest zero that is sharp, or has little loss, is the plasmon at 11.25 eV.", "The mean ε₂ of the transitions between bands is already over 1 at 0.3 eV, the lowest energy that is looked at, so no onset is given. A clear window, in which it stays under 1 just above the plasmon, is looked for only where the plasmon lies under 5 eV.", "At 633 nm, depending on the polarisation, it reflects 61% across c and 64% along c, a contrast of 3 points.", "The absorption of a small sphere of it in water has no strong, clear peak between 0.5 and 5 eV, but rises to 59 μm² per μm³ by 5 eV. The sphere's plasmon needs ε₁ near −3.5 and a small ε₂.", "From 0.52 eV to 0.94 eV, ε₁ is negative for one polarisation and positive for another, and that is the widest of several such stretches. But to count as hyperbolic it has to be larger in size than ε₂ in both, and no such range is 0.05 eV wide. Within that stretch it comes nearest at 0.72 eV, where ε is −12 + 76i across c and 22 + 71i along c.", "Correlation, which makes the electrons of a narrow f band heavier, is left out, so the real plasma energies are probably lower. r²SCAN misplaces the f levels of uranium, so the transitions from or to them are unreliable."]}, "run_times": {"this_property": ["r²SCAN single point with independent-particle optics (8 atoms, 448 k-points, 112-point k-mesh for the optics, 147 bands, k·p interpolation between the k-points): 2.0 min on 4 vCPUs (Intel Xeon)."]}}